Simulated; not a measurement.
{"formula": "CrRh4ZnGa2", "space_group": "P4/mmm", "property": "electric field gradients and quadrupole couplings", "method": {"name": "r²SCAN", "program": "dft", "known_error": "In our tests on 74 crystals, none a known magnet or with a U, 83 quadrupole couplings lay typically 10% from the measured ones, but small ones can be far off, and in four salts with nearly degenerate d orbitals Fe's Mössbauer splittings were mostly 1.6 to 3 times too large."}, "notes": ["The gradients are for atoms at rest. Vzz is the tensor's principal value of largest size. A coupling is the size of eQVzz/h, for the isotope's tabulated quadrupole moment Q (Stone, IAEA, INDC(NDS)-0833, 2021). A site's number counts its element's sites in the structure's order.", "The remaining notes are on the crystal's structure and ground state.", "r²SCAN can give a metal moments that are too large, or that the real one lacks, and can choose the wrong order."], "caution": "Some of these results are doubtful; see the notes after them.", "structure": {"cell": {"a": 4.234, "c": 6.001}, "sites": [["Cr", "1a", 0, 0, 0], ["Rh", "4i", 0, 0.5, 0.2496], ["Zn", "1d", 0.5, 0.5, 0.5], ["Ga", "1b", 0, 0, 0.5], ["Ga", "1c", 0.5, 0.5, 0]], "relaxed_in": "r²SCAN", "starting_structure": "a calculated one from the Open Quantum Materials Database"}, "values": {"sites": {"Cr": {"Vzz_1e21_V_per_m2": 1.06, "asymmetry": 0.22, "isotope": "53Cr", "quadrupole_coupling_size_MHz": 3.83, "highest_NQR_line_MHz": 1.93}, "Rh": {"Vzz_1e21_V_per_m2": 2.7, "asymmetry": 0.61}, "Zn": {"Vzz_1e21_V_per_m2": -0.15, "asymmetry": 0.79, "isotope": "67Zn", "quadrupole_coupling_size_MHz": 0.429, "highest_NQR_line_MHz": 0.117}, "Ga1": {"Vzz_1e21_V_per_m2": -1.4, "asymmetry": 0.02, "Vzz_axis": "along c", "isotope": "69Ga", "quadrupole_coupling_size_MHz": 5.81, "highest_NQR_line_MHz": 2.9}, "Ga2": {"Vzz_1e21_V_per_m2": 1.36, "asymmetry": 0.0, "Vzz_axis": "along c", "isotope": "69Ga", "quadrupole_coupling_size_MHz": 5.61, "highest_NQR_line_MHz": 2.8}}}, "ground_state": {"method": "r²SCAN", "program": "dft", "energy_above_hull_meV_per_atom": 0, "magnetic_order": "antiferromagnetic"}, "notes_on_the_results": {"notes": ["By Löwdin's projections, Ga1's p orbital along the axis of Vzz holds 0.82 electrons, and the two across it 0.83 each on average; Ga2's p orbital along the axis of Vzz holds 0.82 electrons, and the two across it 0.81 each on average. These counts move charge from anions to cations, so they compare only between sites with like neighbours, and to about 0.03 electron. In our tests an imbalance of under 0.2 electron followed the gradient poorly.", "At Cr, Rh and Zn, a coarser mesh of k-points may change the gradient by up to a quarter, or by 0.04 × 10²¹ V/m² where it is small.", "The gradients are those of the magnetic state, whose order, uneven filling of the orbitals or slight distortion can give a site a gradient or an asymmetry that the structure's symmetry forbids. Where it makes a site's atoms differ, the largest is given. Vzz runs from +2.62 to +2.70 at Rh. An NQR line leaves out the hyperfine field of that order, which would split it."]}, "run_times": {"this_property": ["r²SCAN single point with electric field gradients, 2 runs (16 atoms, spin-polarised): 29 s (384 k-points) and 49 s (864 k-points) on 16 vCPUs (AMD EPYC).", "r²SCAN single point (16 atoms, 432 k-points, spin-polarised): 38 s on 16 vCPUs (AMD EPYC).", "Together these used 31 vCPU-minutes."]}}